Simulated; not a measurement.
{"formula": "SrLuCuSe3", "space_group": "Cmcm", "property": "phonon spectrum", "method": {"name": "harmonic phonons by finite displacements in r²SCAN", "program": "Our DFT code for the forces and phonopy 4.13 for the interpolation, with our own scripts for the force constants and sums", "known_error": "In our tests of r²SCAN, 11 of 136 crystals with a measured structure had an imaginary mode, and in 7 crystals whose lowest mode was at 20i to 73i cm⁻¹, VASP's lay within 9 cm⁻¹ of it."}, "notes": ["The force constants are from frozen waves at 6 distinct wavevectors, on a superlattice that is at least 8 Å across.", "The LO–TO splitting is from Born charges and ε∞ found by perturbation theory in our DFT code with r²SCAN.", "The optical frequencies at Γ are without the shift of the longitudinal modes.", "The zone's boundary is listed only where a wave doubles the cell.", "The dispersion's lines are in the reciprocal axes of the conventional cell, and run from Γ up to the wave that doubles the primitive cell. A point with * is interpolated, which is least sure for the lowest branches, and can make a real mode imaginary. At ζ = 0 the longitudinal modes have their shift for that direction. On a superlattice under 10 Å across, a low mode with * can be off by half or more, as one was in our test of HfVGe.", "A negative frequency is an imaginary one.", "Wavevectors q are in the reciprocal axes of the conventional cell. After ≡ comes the shortest equivalent one.", "The remaining notes are on the crystal's structure and ground state.", "r²SCAN puts Cu's and Ag's filled d levels too high, so such a compound's gap is typically 0.6 to 1.1 eV too narrow, and can close."], "caution": "Some of these results are doubtful; see the notes after them.", "values": {"has_imaginary_modes": true, "most_imaginary_frequency_cm-1": -8, "most_imaginary_at": "q = (1, 0, 0) ≡ (0, 1, 0)", "highest_frequency_cm-1": 206, "optical_frequencies_at_gamma_cm-1": [45, 52, 60, 66, 68, 72, 82, 91, 91, 94, 94, 98, 107, 112, 118, 126, 131, 134, 139, 142, 149, 163, 165, 166, 167, 168, 170, 174, 184, 186, 186, 188, 188], "highest_longitudinal_frequency_at_gamma_cm-1": 206, "frequencies_at_zone_boundary_cm-1": {"q = (1, 0, 0) ≡ (0, 1, 0)": [-8, 44, 45, 54, 60, 64, 64, 64, 66, 69, 79, 85, 90, 96, 101, 109, 119, 128, 128, 132, 134, 135, 144, 147, 164, 164, 167, 169, 171, 174, 174, 178, 185, 192, 197, 203], "q = (0, 0, 1/2)": [21, 21, 33, 33, 57, 57, 65, 65, 83, 83, 91, 91, 96, 96, 100, 100, 112, 112, 128, 128, 137, 137, 155, 155, 166, 166, 167, 167, 171, 171, 183, 183, 189, 189, 195, 195], "q = (1, 0, 1/2) ≡ (0, 1, 1/2)": [41, 41, 50, 50, 58, 58, 62, 62, 71, 71, 90, 90, 93, 93, 95, 95, 121, 121, 128, 128, 133, 133, 152, 152, 160, 160, 168, 168, 173, 173, 178, 178, 191, 191, 199, 199], "q = (1/2, 1/2, 0)": [59, 61, 62, 67, 72, 73, 74, 76, 78, 85, 90, 98, 99, 100, 102, 106, 134, 135, 144, 147, 149, 149, 150, 151, 160, 161, 163, 174, 174, 178, 179, 180, 182, 184, 186, 189], "q = (1/2, 1/2, 1/2)": [61, 61, 69, 69, 72, 72, 78, 78, 83, 83, 90, 90, 99, 99, 101, 101, 135, 135, 145, 145, 149, 149, 154, 154, 156, 156, 172, 172, 177, 177, 180, 180, 183, 183, 188, 188]}, "dispersion_cm-1": {"(ζ, 0, 0)": {"ζ = 0": [0, 0, 0, 45, 52, 60, 67, 68, 72, 82, 91, 91, 94, 94, 98, 107, 112, 118, 126, 131, 139, 142, 149, 161, 163, 165, 166, 168, 170, 174, 184, 186, 186, 188, 188, 201], "ζ = 1/2*": [59, 61, 62, 69, 71, 72, 74, 75, 78, 85, 89, 96, 98, 102, 104, 104, 134, 139, 144, 144, 149, 149, 150, 151, 157, 163, 163, 175, 175, 176, 178, 180, 181, 184, 186, 190], "ζ = 1": [-8, 44, 45, 54, 60, 64, 64, 64, 66, 69, 79, 85, 90, 96, 101, 109, 119, 128, 128, 132, 134, 135, 144, 147, 164, 164, 167, 169, 171, 174, 174, 178, 185, 192, 197, 203]}, "(0, ζ, 0)": {"ζ = 0": [0, 0, 0, 45, 52, 60, 66, 68, 72, 82, 91, 92, 94, 94, 98, 107, 113, 126, 131, 134, 136, 139, 142, 149, 163, 165, 166, 167, 170, 174, 184, 186, 186, 186, 188, 206], "ζ = 1/2*": [9, 30, 42, 45, 53, 60, 64, 65, 65, 83, 83, 84, 92, 97, 102, 104, 125, 127, 130, 131, 133, 136, 143, 148, 163, 164, 166, 168, 172, 173, 177, 182, 186, 190, 194, 205], "ζ = 1": [-8, 44, 45, 54, 60, 64, 64, 64, 66, 69, 79, 85, 90, 96, 101, 109, 119, 128, 128, 132, 134, 135, 144, 147, 164, 164, 167, 169, 171, 174, 174, 178, 185, 192, 197, 203]}, "(0, 0, ζ)": {"ζ = 0": [0, 0, 0, 47, 52, 60, 66, 68, 72, 84, 91, 91, 94, 98, 103, 107, 112, 118, 126, 131, 134, 139, 149, 158, 165, 166, 167, 168, 170, 174, 184, 185, 186, 188, 188, 200], "ζ = 1/4*": [8, 17, 29, 40, 46, 63, 66, 69, 74, 86, 88, 93, 95, 97, 102, 107, 109, 116, 127, 130, 135, 139, 151, 158, 165, 166, 166, 168, 170, 173, 183, 184, 187, 189, 191, 199], "ζ = 1/2": [21, 21, 33, 33, 57, 57, 65, 65, 83, 83, 91, 91, 96, 96, 100, 100, 112, 112, 128, 128, 137, 137, 155, 155, 166, 166, 167, 167, 171, 171, 183, 183, 189, 189, 195, 195]}}, "density_of_states": {"bin_width_cm-1": 20, "percent_of_modes": [0, 2, 7, 16, 15, 8, 9, 14, 18, 13, 0], "percent_imaginary": "<0.1"}, "mean_frequency_cm-1": null, "zero_point_energy_meV_per_atom": null, "vibrational_entropy_J_per_K_mol_atoms": null, "isochoric_heat_capacity_J_per_K_mol_atoms": null}, "structure": {"cell": {"a": 4.045, "b": 13.523, "c": 10.428}, "sites": [["Sr", "4c", 0, 0.2486, 0.25], ["Lu", "4a", 0, 0, 0], ["Cu", "4c", 0, 0.5288, 0.25], ["Se", "4c", 0, 0.923, 0.25], ["Se", "8f", 0, 0.3633, 0.563]], "relaxed_in": "r²SCAN", "starting_structure": "a calculated one from the Materials Project"}, "ground_state": {"method": "r²SCAN", "program": "our DFT code", "energy_above_hull_meV_per_atom": 0, "magnetic_order": "none"}, "notes_on_the_results": {"notes": ["There are imaginary modes at 1 of the 6 wavevectors that were calculated. The lowest calculated mode is 8i cm⁻¹ at the zone-boundary point q = (1, 0, 0) ≡ (0, 1, 0). It has 38% of its kinetic energy on Se, 34% on Lu and 22% on Sr, and moves the atoms mostly along c. Sr moves furthest. So the crystal would probably distort at 0 K, unless zero-point motion prevents it. Heat can make such a structure stable, which harmonic phonons can't show.", "The sums over the modes don't count as values, since they need every mode to be real. With every imaginary mode taken as a real one of the same size, the sums over the zone give a mean frequency of 124 cm⁻¹, a zero-point energy of 23.0 meV per atom, and at 298 K an entropy of 40.4 and a heat capacity of 24.1 J/(K·mol of atoms)."]}, "run_times": {"this_property": ["Our DFT code, r²SCAN single point (12 atoms, 96 k-points): 23 s on 4 vCPUs (AMD EPYC).", "Our DFT code, r²SCAN single point, 55 runs: from 14 s (12 atoms, 96 k-points) to 49 s (24 atoms, 48 k-points) on 16 vCPUs (AMD EPYC), summing to 30 min.", "Our DFT code, r²SCAN DFPT permittivity and Born charges with their ground state (12 atoms, 81 k-points, further k-points of its own for the field's response): 61 s on 16 vCPUs (AMD EPYC).", "phonopy, phonon spectrum and thermal properties from given force constants (12 atoms): 3 s on 4 vCPUs (AMD EPYC).", "phonopy, phonon density of states from given force constants (12 atoms): 2 s on 4 vCPUs (AMD EPYC).", "phonopy, phonon dispersion from given force constants (12 atoms): 2 s on 4 vCPUs (AMD EPYC).", "Together these used 8.2 vCPU-hours."]}}